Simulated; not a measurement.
{"formula": "Ti5In2Sb", "space_group": "I4/mmm", "property": "relaxed structure and formation energy", "method": {"name": "r²SCAN", "program": "dft", "known_error": "On alloys and other crystals with few anions or none in our tests, it missed measured formation enthalpies by 0.05 eV per atom and volumes by 1.5% on average. Its competing phases and elements may have used any of our builds. Put on one zero, their energies agreed within 0.13 meV per atom in nine of ten, but about one magnetic run in fifty ended in another state."}, "notes": ["A learned potential took the relaxation's first steps, and DFT finished it. No distortion of lower symmetry was looked for, except any that an order of spins or orbitals brings, so the crystal may be unstable against one.", "The values with spin–orbit coupling rest on a further run, with no atom moved. All the others leave it out.", "The hull is built from a list of measured and predicted phases of these elements, in the same method. Most of those were relaxed by a learned potential and then loosely by DFT, which in a few left the potential's cell as it was.", "In our tests the cohesive energies of 22 transition metals missed by 0.4 eV per atom on average, and a compound carries its elements' errors in proportion.", "The states at the Fermi level are averaged over about 0.1 eV.", "A label such as Ti1 counts that element's sites, in the structure's order.", "The formation energy is relative to ω-Ti (lower in r²SCAN than its usual form), tetragonal In and rhombohedral Sb.", "Our list of phases has no other structure of this formula, so none was compared."], "values": {"formation_energy_eV_per_atom": -0.347, "energy_above_hull_meV_per_atom": 12, "cohesive_energy_eV_per_atom": 4.19, "band_gap_eV": 0.0, "states_at_fermi_level_per_eV_per_atom": 0.8, "unenhanced_sommerfeld_coefficient_mJ_per_K2_per_mol_of_atoms": 1.89, "density_g_per_cm3": 6.7, "volume_Å3_per_atom": 18.3, "magnetic_order": "none", "formation_energy_with_spin_orbit_eV_per_atom": -0.349, "band_gap_with_spin_orbit_eV": 0.0, "states_at_fermi_level_with_spin_orbit_per_eV_per_atom": 0.8, "dimensions_of_bonding": 3, "is_polar": false, "nearest_neighbours_Å": {"Ti–Sb": 2.9, "Ti–Ti": 2.9, "In–In": 2.95}, "neighbours": {"Ti1": "8 Ti at 2.90 Å and 4 Sb at 2.95 Å [cuboctahedron]", "Ti2": "6 Ti (2 at 2.90 and 4 at 2.95 Å), 2 Sb at 2.90 Å and 4 In (2 at 3.01 and 2 at 3.04 Å) [cuboctahedron]", "In": "4 In at 2.95 Å and 8 Ti (4 at 3.01 and 4 at 3.04 Å) [cuboctahedron]", "Sb": "12 Ti (8 at 2.90 and 4 at 2.95 Å) [cuboctahedron]"}, "lowest_mixture_of_other_formulas": [{"formula": "Ti5InSb2", "space_group": "I4/mcm", "share_of_atoms": 0.5, "formation_energy_eV_per_atom": -0.483, "structure_is_from": "OQMD"}, {"formula": "Ti2In", "space_group": "I4/mmm", "share_of_atoms": 0.375, "formation_energy_eV_per_atom": -0.227, "structure_is_from": "OQMD"}, {"formula": "TiIn", "space_group": "P4/mmm", "share_of_atoms": 0.125, "formation_energy_eV_per_atom": -0.263, "structure_is_from": "the Materials Project"}], "energy_above_that_mixture_meV_per_atom": 12}, "structure": {"cell": {"a": 4.168, "c": 16.857}, "sites": [["Ti", "2a", 0, 0, 0], ["Ti", "8g", 0, 0.5, 0.1199], ["In", "4e", 0, 0, 0.2486], ["Sb", "2b", 0, 0, 0.5]], "relaxed_in": "r²SCAN", "before_relaxation": {"source": "a calculated one from the Alexandria database", "space_group": "I4/mmm", "cell": {"a": 4.19, "c": 16.843}, "sites": [["Ti", "2a", 0, 0, 0], ["Ti", "8g", 0, 0.5, 0.1192], ["In", "4e", 0, 0, 0.2485], ["Sb", "2b", 0, 0, 0.5]]}}, "notes_on_the_results": {"notes": ["The relaxed crystal is itself among the listed phases, one from Alexandria.", "No lower state came from starting with parallel or opposed spins."]}, "run_times": {"relaxation_and_ground_state": ["The learned potential PET-MAD, first guess at the structure, which DFT may not use (8 atoms): 10 s on 4 vCPUs (Intel Xeon).", "r²SCAN single point, 16 runs: from 4 s (8 atoms, 243 k-points, light settings) to 75 s (8 atoms, 243 k-points, spin-polarised, light settings) on 4 vCPUs, summing to 6.9 min.", "r²SCAN single point (16 atoms, 144 k-points, spin-polarised, light settings): 9 s on 16 vCPUs (AMD EPYC).", "r²SCAN relaxation (8 atoms, 243 k-points, 5 steps): 16 s on 4 vCPUs (Intel Xeon Platinum 8259CL).", "r²SCAN single point with band energies (8 atoms, 400 k-points, bands at 157 k-points): 17 s on 4 vCPUs (Intel Xeon 6975P-C).", "r²SCAN single point with density of states (8 atoms, 147 k-points, 1,176-point k-mesh for the density of states): 7 s on 4 vCPUs (AMD EPYC 9R45).", "r²SCAN+SOC single point with density of states (8 atoms, 147 k-points, 1,176-point k-mesh for the density of states): 45 s on 4 vCPUs (Intel Xeon 6975P-C).", "Together these used 36 vCPU-minutes."]}}